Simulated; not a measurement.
{"formula": "Bi2Te3", "space_group": "R-3m", "property": "one free layer's structure and bands, and the energy to peel it off the crystal", "method": {"name": "r²SCAN+rVV10, with HSE06 for the gap that is marked so", "program": "dft", "known_error": "In our tests its exfoliation energies lay within the wide scatter of measurements for three crystals and 35% under the one measurement for a fourth, the gaps of 11 monolayers were on average a fifth narrower than tunnelling spectra give on a substrate (which itself narrows them), and the ionisation energies of three dichalcogenides were within 0.15 eV of the usual values on a substrate, so that with the narrow gaps their affinities came out 0.4 to 0.6 eV too large, while wide-gap BN's ionisation energy was 1.5 eV too small. Those tests were all without HSE06."}, "notes": ["The layer's other figures leave out spin–orbit coupling.", "The shortest contact between the crystal's layers is Te–Te.", "The layer was relaxed with about 14 Å of vacuum between its images, keeping its symmetry, and wasn't tested for distortions or unstable vibrations. Its cell is converged to about 0.3% by its stress, with any steps made between relaxations in fixed cells.", "The space group and the ground state are the bulk crystal's, as are the sizes of the errors in the later notes, though their warnings about the method hold for the layer too.", "The remaining notes are on the crystal's structure and ground state.", "The ground state's two gaps alone don't show whether spin–orbit coupling has inverted the bands.", "Without spin–orbit coupling, the gap in r²SCAN+rVV10 of a compound of Pb, Bi or Po can be far wider than the real one, as it is in PbTe and Bi₂Te₃.", "With spin–orbit coupling a gap in r²SCAN+rVV10 is usually too narrow, unless the bands are inverted, so it needn't be nearer the real one than the gap without."], "caution": "Some of these results are doubtful; see the notes after them.", "structure": {"free_layer": {"layer_group_in_its_standard_setting": "p-3m1", "cell": {"a": 4.369, "b": 4.369, "gamma": 120.0}, "columns": ["element", "x", "y", "height_Å"], "atoms": [["Bi", 0.6667, 0.3333, -2.055], ["Bi", 0.3333, 0.6667, 2.055], ["Te", 0.3333, 0.6667, -3.773], ["Te", 0.0, 0.0, 0.0], ["Te", 0.6667, 0.3333, 3.773]], "relaxed_in": "r²SCAN+rVV10"}, "bulk_crystal": {"cell": {"a": 4.393, "c": 31.47}, "sites": [["Bi", "6c", 0, 0, 0.3982], ["Te", "3a", 0, 0, 0], ["Te", "6c", 0, 0, 0.2141]], "relaxed_in": "r²SCAN+rVV10", "starting_structure": "a measured one from the Crystallography Open Database"}}, "values": {"exfoliation_energy_meV_per_Å2": 18.8, "exfoliation_energy_meV_per_atom": 63, "layer_band_gap_eV": 1.3, "layer_gap_is_direct": false, "layer_least_direct_gap_eV": 1.5, "layer_valence_top_at": "a point 0.3 of the way from Γ to K", "layer_conduction_bottom_at": "Γ", "layer_band_gap_hse06_eV": 1.48, "layer_band_gap_with_spin_orbit_eV": 0.37, "layer_ionisation_energy_eV": 5.63, "layer_electron_affinity_eV": 4.33, "layer_magnetic_order": "none", "layer_thickness_between_outermost_nuclei_Å": 7.55, "layer_strain_when_freed_percent": -0.5, "layer_spacing_in_the_crystal_Å": 10.49, "shortest_contact_between_layers_Å": 3.92}, "ground_state": {"method": "r²SCAN+rVV10", "program": "dft", "energy_above_hull_meV_per_atom": 0, "magnetic_order": "none"}, "notes_on_the_results": {"notes": ["Where the edges lie is less sure than the gap, since other valleys may come close.", "In HSE06, by the DFT code, at the same positions and without spin–orbit coupling, the layer's gap is 1.48 eV, indirect by 0.24 eV. The crystal's gap in HSE06 is 0.86 eV.", "In the DFT code's r²SCAN+rVV10, the layer's gap is 0.37 eV with spin–orbit coupling and 1.30 eV without. The gaps alone don't show whether it has inverted the bands.", "The remaining notes are on the crystal's structure and ground state.", "Learned potentials relaxed some other structures of this formula and put them higher, and DFT didn't calculate them, so one may still be lower."]}, "run_times": {"this_property": ["r²SCAN+rVV10 single point, 8 runs (5 atoms): from 6 s (196 k-points) to 14 s (36 k-points, cell with vacuum) on 4 vCPUs, summing to 79 s.", "r²SCAN+rVV10 relaxation in a fixed cell, 3 runs (5 atoms, 49 k-points, cell with vacuum): from 22 s to 41 s (both of those: 3 steps) on 4 vCPUs (AMD EPYC), summing to 94 s.", "r²SCAN+rVV10 single point with band energies, 4 runs (5 atoms, 36 k-points, cell with vacuum): from 10 s to 29 s (both of those: bands at 41 k-points) on 4 vCPUs, summing to 70 s.", "HSE06 single point with band energies, 2 runs (5 atoms): 51 s (100 k-points, bands at 5 k-points) and 69 s (36 k-points, bands at 3 k-points, cell with vacuum) on 16 vCPUs.", "r²SCAN+rVV10+SOC single point with band energies, 2 runs (5 atoms, 25 k-points, cell with vacuum): 13 s (bands at 12 k-points) and 41 s (with a search for the band edges) on 16 vCPUs.", "Together these used 63 vCPU-minutes."]}}